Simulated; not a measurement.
{"material": "amorphous B₃₁Si₃₁Na₂₅P₁₃ oxide", "family": "silicate glasses and oxynitrides", "design": {"base": "Si", "second": "B", "second_percent": 31, "third": "Na", "third_percent": 25, "fourth": "P", "fourth_percent": 13, "nitrogen": 0}, "nominal_atomic_percent": {"B": 12.23, "Na": 9.86, "O": 60.55, "P": 5.13, "Si": 12.23}, "method": "One cell of this glass, which learned potentials quenched from the melt and DFT then relaxed. One cell's values scatter about the glass's. Springs kept the hot anions from pairing. So fast a quench leaves more disorder than a real glass has, and the composition may really crystallise or unmix. VASP then calculated the cells in r²SCAN+rVV10 at one k-point, without spin. A cell counts as relaxed if no force is over 0.15 eV/Å. A learned potential proposes how the ions follow a strain or a field, and directions in which it slides are pinned. That can leave one cell's modulus a fifth too high. The moduli are Voigt's averages, an upper bound. Neighbours are counted within 1.32 times the cation's usual distance to its three nearest anions, and their means are over the cations. The mean bond length averages each kind of bond's median. The formation energy is from the elements' crystals and molecules, whose runs had their own cutoff and k-meshes, with no correction. The electrons' responses are plain r²SCAN's. The spectrum is of independent electrons on a finer mesh, with the empty bands raised by HSE06's shift. Tauc's line is fitted where α is 30,000 to 200,000 per cm, and no gap is given where it ends well below the cells' lowest transitions. The index is at 633 nm, from ε∞ in a finite field, with that spectrum's dispersion.", "check_against_measurements": {"summary": "Against measurements on dense films and bulk glasses of oxides and oxynitrides, this method's mean error, and its root-mean-square error in a change, were: density 1% low and 5% (45 cases); Young's modulus 18% low and 21% (29 cases); index 1% high and 3% (34 cases); dielectric constant κ 3% low and 37% (76 cases); Tauc gap 13% low and 23% (31 cases, and 1 with no value). Over amorphous materials of all sorts, they were 1% high and 2% for 50 bond lengths, and 1% high and 13% for 53 coordination numbers. No formation energy or thermal conductivity was compared.", "properties": {"density": {"bar": "met", "least_change_taken_as_resolved": "12%"}, "Young's modulus": {"bar": "missed, with an error in a change of 21% (23% among films), against a bar of 11% and 64% for predicting no change", "least_change_taken_as_resolved": "26%"}, "refractive index": {"bar": "missed, with an error in a change of 4.1% among films, against a bar of 3.5% and 19% for predicting no change", "least_change_taken_as_resolved": "7%"}, "dielectric constant κ": {"bar": "missed, with an error in a change of 37% (45% among films), against a bar of 15% and 90% for predicting no change", "least_change_taken_as_resolved": "57%"}, "Tauc gap": {"bar": "missed, with an error in a change of 23%, against a bar of 9% and 39% for predicting no change", "least_change_taken_as_resolved": "26%"}, "mean bond length": {"bar": "missed, with an error in a change of 2.7% among films, against a bar of 2% and 22% for predicting no change", "least_change_taken_as_resolved": "4%"}, "mean coordination number": {"bar": "missed, with an error in a change of 13% (15% among films), against a bar of 10% and 69% for predicting no change", "least_change_taken_as_resolved": "17%"}}}, "atoms_in_the_cell": {"B": 13, "Na": 10, "O": 61, "P": 5, "Si": 12}, "density_g_per_cm3": 2.067, "youngs_modulus_gpa": 28.486, "mean_coordination": 3.925, "mean_bond_length_angstrom": 1.8, "formation_energy_ev_per_atom": -2.608, "static_dielectric_constant": 4.697, "refractive_index": 1.443, "tauc_gap_ev": 6.811, "bulk_modulus_gpa": 15.662, "shear_modulus_gpa": 11.9, "electronic_dielectric_constant": 2.058, "hse06_gap_between_levels_at_gamma_ev": 5.759, "failures": [], "structure_from_the_learned_potential": {"cubic_cell_side_angstrom": 11.504, "positions_angstrom": {"B": [[3.166, 1.717, 10.619], [9.459, 0.323, 6.843], [1.055, 10.834, 5.777], [10.576, 11.366, 1.131], [9.049, 6.734, 2.44], [8.832, 1.34, 0.16], [6.889, 2.043, 1.452], [8.735, 7.933, 6.505], [3.638, 3.159, 8.777], [10.15, 1.793, 4.925], [10.562, 9.651, 6.742], [11.019, 5.4, 1.286], [11.429, 0.173, 3.581]], "Na": [[3.855, 1.295, 6.123], [7.435, 2.971, 6.083], [1.335, 7.499, 6.962], [9.606, 10.483, 9.858], [1.892, 3.423, 1.909], [2.158, 10.311, 8.229], [11.123, 8.72, 3.979], [6.4, 0.855, 9.678], [9.78, 3.119, 2.482], [0.729, 3.39, 10.707]], "O": [[5.625, 10.969, 3.545], [0.355, 9.557, 9.767], [6.352, 3.015, 2.289], [8.052, 7.244, 5.563], [3.045, 6.615, 4.531], [4.337, 4.115, 3.113], [2.987, 2.095, 9.244], [10.353, 0.943, 6.063], [7.889, 6.408, 3.097], [0.199, 11.296, 0.06], [7.161, 8.394, 10.102], [9.25, 2.711, 4.791], [5.512, 7.426, 0.458], [4.386, 3.98, 9.645], [6.264, 0.808, 1.36], [7.078, 10.456, 5.637], [9.941, 8.542, 6.182], [8.504, 0.801, 10.521], [8.316, 7.996, 7.802], [11.283, 4.146, 1.031], [9.358, 8.078, 2.232], [7.215, 9.273, 1.043], [3.614, 3.455, 7.444], [11.194, 11.086, 2.392], [2.085, 11.452, 6.246], [9.858, 5.73, 2.044], [2.447, 10.319, 10.857], [8.195, 0.781, 7.091], [2.161, 5.064, 10.03], [5.667, 7.848, 7.977], [1.413, 7.685, 2.89], [0.502, 10.819, 4.494], [4.182, 0.712, 10.682], [5.942, 4.42, 7.101], [5.686, 2.529, 4.689], [2.862, 7.426, 0.708], [1.504, 5.176, 3.191], [3.995, 4.541, 5.37], [5.796, 6.075, 4.659], [11.045, 1.456, 3.871], [0.284, 6.471, 0.793], [4.077, 5.194, 0.271], [4.489, 6.442, 2.588], [0.84, 9.008, 0.734], [4.266, 6.506, 9.745], [2.481, 2.202, 0.091], [9.929, 1.123, 0.989], [8.22, 10.28, 3.204], [3.016, 8.301, 8.132], [0.398, 9.776, 6.569], [7.99, 2.352, 0.782], [6.443, 8.517, 3.958], [6.975, 10.192, 8.246], [5.603, 0.694, 7.303], [3.976, 10.895, 1.497], [5.114, 9.808, 10.918], [3.899, 5.964, 7.313], [0.59, 6.798, 5.019], [9.629, 10.262, 0.832], [4.284, 1.659, 2.817], [9.794, 10.585, 7.402]], "P": [[0.893, 10.025, 11.069], [3.609, 5.201, 10.281], [4.52, 4.627, 6.795], [5.188, 2.86, 3.342], [1.584, 6.452, 3.957]], "Si": [[5.041, 0.285, 2.307], [6.985, 8.595, 8.501], [3.917, 10.787, 11.387], [4.332, 5.615, 4.036], [6.245, 8.724, 11.394], [4.243, 6.652, 1.059], [1.347, 7.551, 1.262], [4.172, 7.284, 8.267], [6.849, 11.309, 7.028], [7.025, 7.047, 4.312], [6.857, 10.068, 4.092], [8.63, 9.494, 1.812]]}}, "structure_relaxed_by_dft": {"cubic_cell_side_angstrom": 11.388, "positions_angstrom": {"B": [[3.083, 1.634, 10.565], [9.367, 0.392, 6.766], [1.102, 10.811, 5.688], [10.514, 11.304, 1.04], [8.957, 6.649, 2.397], [8.753, 1.371, 0.085], [6.788, 2.026, 1.397], [8.697, 7.857, 6.426], [3.522, 3.06, 8.733], [10.056, 1.854, 4.826], [10.496, 9.623, 6.671], [10.933, 5.31, 1.248], [11.383, 0.253, 3.478]], "Na": [[3.884, 1.382, 5.993], [7.345, 2.989, 6.002], [1.238, 7.499, 7.011], [9.466, 10.345, 9.744], [1.769, 3.282, 1.991], [2.281, 10.315, 8.099], [11.025, 8.683, 3.94], [6.291, 0.977, 9.593], [9.639, 3.112, 2.407], [0.697, 3.212, 10.571]], "O": [[5.554, 10.856, 3.529], [0.33, 9.345, 9.581], [6.22, 3.003, 2.208], [8.039, 7.147, 5.482], [2.989, 6.533, 4.537], [4.22, 4.06, 3.091], [2.828, 2.019, 9.197], [10.258, 0.992, 5.959], [7.78, 6.329, 3.028], [0.161, 11.161, 11.285], [7.187, 8.275, 10.041], [9.142, 2.76, 4.69], [5.532, 7.267, 0.467], [4.317, 3.839, 9.612], [6.184, 0.779, 1.327], [6.997, 10.352, 5.636], [9.876, 8.518, 6.101], [8.419, 0.833, 10.331], [8.286, 7.894, 7.726], [11.19, 4.057, 0.989], [9.286, 7.999, 2.227], [7.123, 9.204, 1.088], [3.507, 3.39, 7.409], [11.213, 11.074, 2.267], [2.125, 0.063, 6.144], [9.757, 5.642, 1.995], [2.41, 10.178, 10.656], [8.103, 0.841, 7.023], [2.119, 4.955, 9.947], [5.642, 7.743, 7.939], [1.403, 7.62, 2.873], [0.543, 10.781, 4.406], [4.15, 0.672, 10.566], [5.85, 4.321, 7.102], [5.628, 2.48, 4.607], [2.875, 7.381, 0.7], [1.419, 5.125, 3.21], [3.934, 4.439, 5.349], [5.748, 5.963, 4.665], [10.968, 1.531, 3.772], [0.31, 6.391, 0.773], [4.014, 5.094, 0.323], [4.446, 6.392, 2.613], [0.819, 8.922, 0.687], [4.235, 6.373, 9.677], [2.424, 2.074, 0.189], [9.872, 1.179, 0.893], [8.165, 10.188, 3.234], [3.002, 8.244, 8.108], [0.446, 9.757, 6.491], [7.894, 2.352, 0.739], [6.361, 8.418, 3.958], [6.956, 10.094, 8.217], [5.513, 0.7, 7.312], [3.916, 10.708, 1.463], [5.062, 9.62, 10.775], [3.839, 5.893, 7.256], [0.553, 6.793, 5.014], [9.53, 10.203, 0.841], [4.185, 1.619, 2.769], [9.72, 10.548, 7.337]], "P": [[0.865, 9.872, 10.858], [3.56, 5.083, 10.22], [4.438, 4.542, 6.775], [5.09, 2.82, 3.28], [1.535, 6.403, 3.961]], "Si": [[4.956, 0.246, 2.271], [6.966, 8.492, 8.446], [3.874, 10.613, 11.231], [4.269, 5.537, 4.04], [6.221, 8.591, 11.299], [4.228, 6.562, 1.076], [1.352, 7.485, 1.243], [4.137, 7.197, 8.224], [6.774, 11.219, 7.017], [6.958, 6.947, 4.281], [6.781, 9.966, 4.095], [8.553, 9.419, 1.825]]}}, "run_times": ["melt and quench on the learned potential PET-MAD-S 1.6 (with VASP's single points, to correct its pressure), 6 runs (96 to 101 atoms): 4,830 to 8,516 s each on 4 vCPUs (AMD EPYC, Intel Xeon).", "r²SCAN+rVV10 relaxation in VASP, 6 runs (96 to 101 atoms): 375 to 1,699 s each on 16 vCPUs (AMD EPYC, Intel Xeon).", "r²SCAN response to a field in VASP, 4 runs (96 to 101 atoms): 1,073 to 1,647 s each on 16 vCPUs (AMD EPYC).", "r²SCAN response to a field in VASP (again, by damped steps, as the Born charges had missed their sum rule), 3 runs (97 to 101 atoms): 1,674 to 2,344 s each on 16 vCPUs (AMD EPYC).", "r²SCAN+rVV10 force constants in VASP, 4 runs (96 to 101 atoms): 726 to 1,093 s each on 16 vCPUs (Intel Xeon).", "r²SCAN+rVV10 elastic constants in VASP, 5 runs (96 to 101 atoms): 1,822 to 2,422 s each on 16 vCPUs (AMD EPYC).", "HSE06 levels in VASP, 4 runs (96 to 101 atoms): 73 to 266 s each on 16 vCPUs (AMD EPYC, Intel Xeon).", "r²SCAN optical spectrum in VASP, 4 runs (96 to 101 atoms): 527 to 660 s each on 16 vCPUs (AMD EPYC).", "r²SCAN+rVV10 elastic constants in VASP, with no result: 2,194 s on 16 vCPUs (Intel Xeon)."]}